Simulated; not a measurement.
{"step": "Mo(NH3)(CO)2* → Mo(NH2)(CO)2* + H*", "face": "β-Mo₂N(001)", "about": "Part of a network of reactions for the thermal atomic layer deposition of Mo2N on itself. The slab was cut from the crystal at rev-vdW-DF2's lattice (a = 4.244, c = 7.987 Å), and is 10.3 Å thick, with its lowest 67% of atoms held and Mo and N outermost. In rev-vdW-DF2 it had the lowest surface energy of 12 endings with the film's own formula, of 8 low-index faces that aren't polar, each in its smallest cell. In rev-vdW-DF2's tests of this slab with Cl, CO and an adatom, a finer k-mesh than the energies' moved an energy of adsorption by up to 0.03 eV (1.3%), a wider cell (where the site was the same) by 0.01 eV (0.4%), and more held layers by 0.01 eV (0.6%), where the percentages are of those energies' mean size. In rev-vdW-DF2 3.5% of the bulk crystal's phonon modes are imaginary, down to 125i cm⁻¹, so it may distort, though this slab didn't. By that functional's static energies this ending would take up more N wherever the film is stable, so a lone fragment here binds to a face that would probably be partly covered. Vibrations are taken on a rigid slab, so by the reduced mass the stretch of a bond to one of its N, other than H's, can be a quarter or more too low. The film is taken to be this form of the crystal, though it may grow in another, or be amorphous.", "method": "Plane-wave PAW DFT in our DFT code. rev-vdW-DF2 made the structures and vibrations, from starts that learned potentials proposed, and r²SCAN+rVV10, optB88-vdW and RPBE are single points on those structures. optB88-vdW is close kin to rev-vdW-DF2, so their agreement shows little, and RPBE has no dispersion, so it binds large fragments too weakly. A star marks what is adsorbed. Each fragment is alone in its cell on a clean face, where a film that grows is crowded and rough. Energies are electronic, with no zero-point energy unless they say so. The slab is Mo72N36, with its lowest 72 atoms held, in a cell of 1.08 nm² by 27.5 Å, with a dipole correction. Its k-mesh is 2×2 shifted for structures and 3×3 shifted for energies, which are extrapolated from a Gaussian smearing of 0.2 eV. Each energy had a search for lower electronic states. rev-vdW-DF2's also tested for a magnet, and the other methods have spin only where it found one. Wavenumbers are with the slab held still, so by the reduced mass the stretch of a bond to one of its atoms is too low, by up to about half where that atom is much the lighter. Reactants and products are each at their lowest found, and apart, from runs that aren't among those timed here. Atoms count as bonded within 1.22 times the sum of their covalent radii plus 0.1 Å, and hollows of different stacking aren't told apart.", "search": "The learned potential PET-MAD began 18 scans and 40 guesses with the bonds half made, and refined the lowest, which it also tried at 24 other places. Another learned potential climbed from 32 copies of the lowest tops. DFT tried 1 of the lowest paths, and a lower one may exist. Moves between sites and conformers are taken to be faster than the step. One calculator jumped between all these structures, which is the likely cause of any warning on its trajectory's energy.", "known_errors": ["Against 15 barriers of small molecules on Ru, Rh, Ir and NiAl, derived from measurements (three are those of functionals that match molecular beams, one of them RPBE), the mean absolute error was 0.41 eV (46% of the mean size) in rev-vdW-DF2, 0.50 (55%) in r²SCAN+rVV10, 0.35 (39%) in optB88-vdW and 0.16 (18%) in RPBE. On average rev-vdW-DF2 put the 7 from the gas 0.56 eV (77%) too low, the 5 splittings on the surface 0.29 eV (31%) too low and the 3 recombinations 0.28 eV (22%) too high. In rev-vdW-DF2, 29 differences between them of over 0.2 eV (0.87 on average) were 58% off, and 86% had the right sign. So rev-vdW-DF2 missed our pass mark (0.2 eV and 25%, with differences under 50% off and 85% right in sign). RPBE met it. Trends between faces are barely tested. No measured case had a halogen, a precursor or a large ligand, or was on Mo or a silicide.", "In all 26 whole reactions that were checked against tabulated enthalpies (of metal halides, carbonyls and RuO₄), all four methods put the way from the gaseous precursor to the film too far uphill, by a mean 1.6 to 1.9 eV a molecule (47% to 57% of the mean size). Their spread doesn't show this error, and how it's shared among the steps is unknown.", "A random 162 steps were searched again on PET-MAD alone, about three times as hard and from another seed. In rev-vdW-DF2 its top was over 0.1 eV lower (about 14% of a typical barrier) in 24, and that much higher in 11. Only 10 of the lower ones were converged saddles that lead to the products, and those were at most 0.5 eV lower.", "As a test of the program alone, VASP made r²SCAN+rVV10 single points on the same structures for 1099 steps of smaller fragments without spin. Its barriers differed from our DFT code's by a mean 0.004 eV (0.6% of their mean size), and by at most 0.03."], "outcome": "The top is a saddle that was converged on DFT's forces, with a negative curvature along its mode. DFT relaxations from its two sides gave the structures before and after it. Those could stop at 0.05 eV/Å, so either may be a shelf and no true minimum.", "top_above_the_reactants_eV": {"rev-vdW-DF2": 1.09, "r²SCAN+rVV10": 1.09, "optB88-vdW": 1.05, "RPBE": 1.15, "range": "0.10 eV, 9% of their mean size (0.04 eV without RPBE)"}, "reaction_energy_eV": {"rev-vdW-DF2": -0.45, "r²SCAN+rVV10": -0.44, "optB88-vdW": -0.4, "RPBE": -0.49, "range": "0.09 eV, 20% of their mean size (0.05 eV without RPBE)", "signs": "agree"}, "rates": {"about": "By transition-state theory, at kT/h over the highest in free energy of the top and the two sides, with no tunnelling, diffusion or count of equivalent paths. Where two fragments meet, a constant is per site, and is to be multiplied by both coverages. The adsorbate's atoms vibrate harmonically on a rigid slab, with imaginary modes and those under 50 cm⁻¹ raised to that, which understates the entropy of what is loosely bound.", "°C": [200, 300, 400], "forward": {"rev-vdW-DF2_zero_point_change_to_the_top_eV": -0.13, "rev-vdW-DF2_prefactor_over_the_top_at_300_°C_per_s": "2.0e+11", "log10_rate_constant_per_s": {"rev-vdW-DF2": [1.1, 2.8, 4.1], "r²SCAN+rVV10": [1.1, 2.8, 4.1], "optB88-vdW": [1.5, 3.2, 4.4], "RPBE": [0.4, 2.3, 3.6], "range": [1.1, 0.9, 0.8], "range_without_RPBE": [0.4, 0.4, 0.3]}}, "backward": {"rev-vdW-DF2_zero_point_change_to_the_top_eV": 0.11, "rev-vdW-DF2_prefactor_over_the_top_at_300_°C_per_s": "5.7e+11", "log10_rate_constant_per_s": {"rev-vdW-DF2": [-5.7, -2.7, -0.6], "r²SCAN+rVV10": [-5.6, -2.6, -0.5], "optB88-vdW": [-4.7, -1.9, 0.1], "RPBE": [-6.8, -3.6, -1.4], "range": [2.1, 1.7, 1.5], "range_without_RPBE": [1.0, 0.8, 0.7]}}}, "in_rev-vdW-DF2": {"apart": {"Mo(NH3)(CO)2*": "Mo to 3 Mo and 1 N; C to 2 Mo (×2); O to 2 Mo (×2)", "Mo(NH2)(CO)2*": "Mo to 3 Mo and 1 N; C to 2 Mo (×2); O to 2 Mo (×2)", "H*": "H to 4 Mo"}, "along_the_path": {"before": {"eV_against_the_top_on_the_structures_mesh": -1.05, "parting_N6–H8_Å": 1.03, "bonded": "Mo to 3 Mo and 1 N; C to 2 Mo (×2); O to 2 Mo (×2)"}, "top": {"eV_against_the_top_on_the_structures_mesh": 0.0, "parting_N6–H8_Å": 1.41, "bonded": "Mo to 3 Mo and 1 N; C to 2 Mo; O to 2 Mo (×2); C to 3 Mo; H to 1 N"}, "after": {"eV_against_the_top_on_the_structures_mesh": -0.84, "parting_N6–H8_Å": 4.0, "bonded": "Mo to 3 Mo and 1 N; C to 2 Mo (×2); O to 2 Mo (×2); H to 1 N"}}, "at_the_top": {"bonds_to_the_slab_Å": {"Mo1–N(s)": [1.98], "Mo1–Mo(s)": [2.48, 2.85, 2.85], "C2–Mo(s)": [2.09, 2.5], "O3–Mo(s)": [2.23, 2.27], "C4–Mo(s)": [2.09, 2.5, 2.7], "O5–Mo(s)": [2.24, 2.24], "H8–N(s)": [1.27]}, "own_bonds_Å": {"Mo1–C2": 2.03, "C2–O3": 1.32, "Mo1–C4": 2.03, "C4–O5": 1.32, "Mo1–N6": 2.16, "N6–H7": 1.02, "N6–H9": 1.02}, "bader_charge_e": -1.18, "bader_charges_e": {"Mo1": 1.26, "C2": -0.09, "O3": -1.13, "C4": -0.09, "O5": -1.13, "N6": -1.13, "H7": 0.34, "H8": 0.44, "H9": 0.34}, "work_function_eV": {"clean": 4.15, "with_it": 3.96}, "d_band_centre_of_the_bonded_atoms_when_clean_eV": -0.31, "largest_move_of_a_slab_atom_Å": 1.11, "wavenumbers_cm-1": "1255i 136 180 187 224 235 239 306 319 378 384 401 456 468 484 530 558 581 709 719 1152 1165 1315 1405 1507 3358 3447", "structure_Å": "Mo1 0.00 0.00 1.69; C2 0.83 1.76 1.12; O3 0.72 3.06 1.32; C4 -1.76 -0.84 1.12; O5 -3.06 -0.72 1.33; N6 -1.27 1.28 2.88; H7 -0.85 2.04 3.42; H8 -1.90 1.91 1.78; H9 -2.03 0.87 3.43; Mo(s) -0.83 0.82 -0.49; N(s) 1.27 -1.27 0.85; Mo(s) -0.65 -2.08 -0.14; Mo(s) 2.08 0.65 -0.13; Mo(s) 2.17 3.65 -0.31; Mo(s) -0.78 3.59 -0.24; Mo(s) -3.65 -2.15 -0.30; Mo(s) -3.61 0.80 -0.22; N(s) -2.26 2.28 0.62"}}, "doubts": ["Some of these results are doubtful; see the notes after them."], "notes_on_the_results": {"doubts": ["Mo(NH3)(CO)2* moves an atom of the slab by 1.14 Å, so it doesn't simply lie on the face as that was cut.", "Mo(NH2)(CO)2* moves an atom of the slab by 1.12 Å, so it doesn't simply lie on the face as that was cut.", "The top moves an atom of the slab by 1.11 Å, so it doesn't simply lie on the face as that was cut."]}, "run_times": ["a search for a fragment's poses with the learned potential PET-MAD (117 atoms): 1,886 s on 16 vCPUs (Intel Xeon).", "a search for a step's saddles with the learned potential PET-MAD (117 atoms): 3,295 s on 16 vCPUs (Intel Xeon).", "rev-vdW-DF2 search for a saddle and its ends in our DFT code, with the learned potential PET-MAD choosing the steps (117 atoms): 1,797 s on 16 vCPUs (AMD EPYC).", "rev-vdW-DF2 relaxation of a slab in our DFT code (108 atoms): 56 s on 16 vCPUs (AMD EPYC).", "rev-vdW-DF2 single point on a slab in our DFT code, with a search for lower electronic states, 3 runs (108 to 117 atoms): 31 to 1,487 s each on 16 vCPUs (AMD EPYC, Intel Xeon).", "r²SCAN+rVV10 single point on a slab in our DFT code, with a search for lower electronic states, 2 runs (108 to 117 atoms): 227 to 323 s each on 16 vCPUs (AMD EPYC, Intel Xeon).", "optB88-vdW single point on a slab in our DFT code, with a search for lower electronic states, 2 runs (108 to 117 atoms): 95 to 161 s each on 16 vCPUs (Intel Xeon).", "RPBE single point on a slab in our DFT code, with a search for lower electronic states, 2 runs (108 to 117 atoms): 122 to 231 s each on 16 vCPUs (Intel Xeon).", "searches for saddles and their ends with a learned potential, and not DFT (117 atoms): 26 s on one shared H100.", "rev-vdW-DF2 force constants of an adsorbate by finite differences in our DFT code, 2 runs (117 atoms): 471 to 712 s each on 16 vCPUs (AMD EPYC)."]}